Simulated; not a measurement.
{"formula": "AgAuTeSe3", "space_group": "P2_1/m", "property": "point defect", "of": {"defect": "Se vacancy", "site": ["Se", "2e", 0.3977, 0.25, 0.35]}, "method": {"name": "HSE06 supercell at one k-point, with the atoms held where r²SCAN+rVV10 left them after a search in PBEsol, and corrected for its size", "program": "VASP 6.6.1, with our DFT code for the band gap and the permittivities, and pydefect 0.10.1 for the correction", "known_error": "Seven anion vacancies' levels were 0.5 eV from measured ones on average; those tests had no host whose gap r²SCAN closes."}, "notes": ["Only the nearest neighbours are listed, so longer bonds may be left out.", "The remaining notes are on the crystal's structure and ground state.", "r²SCAN+rVV10 puts Cu's and Ag's filled d levels too high, so such a compound's gap is typically 0.6 to 1.1 eV too narrow, and can close."], "caution": "Some of these results are doubtful; see the notes after them.", "structure": {"cell": {"a": 4.437, "b": 7.856, "c": 8.646, "beta": 96.69}, "sites": [["Ag", "2e", 0.4893, 0.25, 0.6482], ["Au", "2a", 0, 0, 0], ["Te", "2e", 0.3828, 0.25, 0.9502], ["Se", "2e", 0.3977, 0.25, 0.35], ["Se", "4f", 0.0628, 0.0102, 0.2923]], "relaxed_in": "r²SCAN+rVV10", "starting_structure": "a calculated one, made by putting other elements into a structure from the Materials Project or the Crystallography Open Database and relaxing it with the learned potential PET-OMat"}, "values": {"host_band_gap_eV": 0.22, "stable_charges": [0], "further_charges_may_be_stable": true, "transition_levels": []}, "ground_state": {"method": "r²SCAN+rVV10", "program": "our DFT code", "energy_above_hull_meV_per_atom": 36, "magnetic_order": "none"}, "notes_on_the_results": {"notes": ["Charges from +4 to 0 were calculated, in a supercell of 48 atoms whose images lie 11.6 Å apart. There, at one mean-value k-point, away from Γ, VASP relaxed 15 defect structures with PBEsol, and then, with r²SCAN+rVV10, the best at each charge that the defect held. A relaxation stops, often at its first step in the second functional, once it is predicted to gain under 4 meV more in the first or 8 meV in the second, and that gain is counted. One that runs out of steps may have up to 50 meV left. The size correction (after Kumagai and Oba) uses a static permittivity of 11 to 28 by axis, from our DFT code's perturbation theory with r²SCAN. That functional gives this crystal next to no gap, so the permittivity is a rough one, from a coarse k-mesh that avoids the points of high symmetry, and with the response to a field in HSE06. Of two sites it is on the one that is lowest at a charge of +2, by 0.23 eV in PBEsol. Its other charges were started only there, and on another site its levels may differ.", "VASP then ran HSE06 on one of the defect's structures and on the perfect cell, with the atoms held. Those are the states that were stable in r²SCAN or might become so, and the hybrid hasn't tested any other charge. The valence-band top is the perfect cell's highest level, moved by r²SCAN's step from its k-point to the true top, and the gap of 0.2 eV is HSE06's by our DFT code. Spin–orbit coupling is left out, and may narrow that gap by up to a few tenths of an eV.", "The defect is neutral at every Fermi level, with no level found in the gap. No positive state was found to be stable in the gap. No negative state was found to be stable in the gap.", "Counting from the valence-band top, the study from r²SCAN+rVV10's energies, in the same gap, has no level in the gap.", "At a charge of 0, one Se atom nearby moves 1.0 Å, to lie between two empty sites, and then has 1 Se at 2.44 Å, 1 Au at 2.60 Å and 1 Ag at 2.94 Å.", "No run was made at a negative charge, since the search stops where PBEsol shows no level of the defect's own for more electrons, so such a state isn't ruled out.", "In r²SCAN+rVV10 the crystal's bands meet or nearly do, so its step to the valence-band top is rough."]}, "run_times": {"this_property": ["Our DFT code, r²SCAN single point, 2 runs (12 atoms): 9 s (45 k-points) and 44 s (300 k-points) on 4 vCPUs (Intel Xeon 6975P-C).", "Our DFT code, r²SCAN single point with band energies, 3 runs (12 atoms): from 22 s (160 k-points, bands at 10 k-points) to 40 s (160 k-points, bands at 248 k-points) on 4 vCPUs, summing to 85 s.", "Our DFT code, HSE06 single point with band energies (12 atoms, 54 k-points, bands at 7 k-points): 5.2 min on 16 vCPUs (Intel Xeon Platinum 8488C).", "Our DFT code, HSE06 single point (12 atoms, 54 k-points): 3.8 min on 16 vCPUs (AMD EPYC).", "Our DFT code, r²SCAN DFPT permittivity and Born charges with their ground state, stopped by an error (12 atoms, 45 k-points): 8.2 min on 16 vCPUs (Intel Xeon).", "Our DFT code, HSE06 DFPT permittivity and Born charges with their ground state (12 atoms, 45 k-points): 31 min on 32 vCPUs (AMD EPYC).", "Our DFT code, r²SCAN DFPT Γ-point phonons with their ground state (12 atoms, 45 k-points): 69 min on 4 vCPUs (Intel Xeon 6975P-C).", "pydefect, finite-size charge corrections, 14 runs: 2 to 3 s each on 4 vCPUs (AMD EPYC), summing to 31 s.", "Its runs, timed or not, include those on the perfect crystal, and the semilocal search for the defect's structures."]}}